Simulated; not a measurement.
{"formula": "Ti3TaSn2C2", "space_group": "P3m1", "property": "orbital make-up of the electronic states", "method": {"name": "r²SCAN, with Löwdin's projections of the states", "program": "our DFT code", "known_error": "In our tests on 61 crystals, our DFT code and VASP agreed within 0.05 eV on a centre and 1 point on a share nine times in ten, but another choice of orbitals often changes a share by 10 to 60% of itself, and typically moves a centre by 0.1 eV, or by 0.3 for an early metal's d and 0.7 for a metal's p."}, "notes": ["Our DFT code projects the states on free atoms' orbitals, made orthogonal by Löwdin's method, and our own script averages over energy, so counts and shares are approximate.", "A shell's centre is the mean energy of the middle 80% of its filled states, over all its element's atoms, and its marks are the means around their 10% and 90% points. Its count includes its share of the bonds, so a formally empty shell has one too.", "Energies are from the Fermi level, and states are counted down to −17 eV. A shell may have gaps between its marks, so its centre is a mean and needn't be a level. Weight in a distant band can pull a mark far out, and the centre too.", "Densities of states are of both spins, and are converged to about 5%, except beside narrow peaks and in dips. Those at the Fermi level are averaged over about 0.1 eV, so beside a steep edge they take in its tail.", "The rest of the states lies in shells that aren't named, such as most elements' outer s, or in no orbital, as between the atoms. Most metals' empty p shells aren't projected on, so their neighbours' counts and shares take in part of that weight.", "These states are calculated without spin–orbit coupling, which would split Sn 5p and Ta 5d.", "The remaining notes are on the crystal's structure and ground state.", "r²SCAN puts grey tin, the reference for Sn, about 0.1 eV per atom too far below white tin, the metal (against the real difference in Mehl et al., arXiv:2010.07168). So a metal's formation energy can be about 0.1 eV too high for each Sn atom, as our fit to measured intermetallics also finds, with a wide scatter. That changes its energy above the hull only where elemental Sn is a competing phase."], "values": {"filled_shells": {"Ti 3d": {"electrons_per_atom": 2.9, "centre_eV": -2.69, "lower_mark_eV": -6.8, "upper_mark_eV": -0.5}, "Ta 5d": {"electrons_per_atom": 4.0, "centre_eV": -3.55, "lower_mark_eV": null, "upper_mark_eV": -0.8}, "Sn 5s": {"electrons_per_atom": 1.4, "centre_eV": -8.01, "lower_mark_eV": -11.0, "upper_mark_eV": -3.5}, "Sn 5p": {"electrons_per_atom": 2.8, "centre_eV": -3.85, "lower_mark_eV": null, "upper_mark_eV": -1.6}, "C 2p": {"electrons_per_atom": 3.3, "centre_eV": -4.14, "lower_mark_eV": -5.8, "upper_mark_eV": -2.9}}, "states_at_the_fermi_level_per_eV_per_atom": 0.46, "mean_states_per_eV_per_atom_in_ranges_from_the_fermi_level": {"−1.5 to 0 eV": 0.34, "−0.3 to 0 eV": 0.38, "0 to 0.3 eV": 0.56, "0 to 1.5 eV": 0.72}, "shares_at_the_fermi_level_percent": {"Ti 3d": 62, "Ta 5d": 19, "Sn 5p": 11, "C 2p": 3, "Sn 5s": 2, "the rest": 3}, "states_at_the_fermi_level_per_eV_per_atom_of_its_element": {"Ti 3d": 0.76, "Ta 5d": 0.7, "Sn 5s": 0.03, "Sn 5p": 0.2, "C 2p": 0.056}}, "structure": {"cell": {"a": 3.165, "c": 13.833}, "sites": [["Ti", "1a", 0, 0, 0], ["Ti", "1a", 0, 0, 0.3345], ["Ti", "1b", "1/3", "2/3", 0.495], ["Ta", "1b", "1/3", "2/3", 0.8311], ["Sn", "1a", 0, 0, 0.6616], ["Sn", "1b", "1/3", "2/3", 0.1669], ["C", "1c", "2/3", "1/3", 0.4146], ["C", "1c", "2/3", "1/3", 0.9197]], "relaxed_in": "r²SCAN", "starting_structure": "a calculated one from the Open Quantum Materials Database"}, "ground_state": {"method": "r²SCAN", "program": "our DFT code", "energy_above_hull_meV_per_atom": 24, "magnetic_order": "none"}, "notes_on_the_results": {"notes": ["Part of Ta 5d lies far down, among the s bands, which pull its lower mark down to −8.5 eV, so that isn't given as a value.", "Part of Sn 5p lies far down, among the s bands, which pull its lower mark down to −8.6 eV, so that isn't given as a value.", "Within 1.5 eV of the Fermi level the density of states, per eV and atom and averaged over about 0.1 eV, is highest (0.95) at +1.00 eV. Within 1.5 eV of the Fermi level it is lowest (0.29) at −1.20 eV."]}, "run_times": {"this_property": ["Our DFT code, r²SCAN single point with density of states (8 atoms, 507 k-points, 2,880-point k-mesh for the density of states): 23 s on 16 vCPUs (AMD EPYC)."]}}